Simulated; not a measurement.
{"formula": "ZrPt9Ga2", "space_group": "P4/mmm", "property": "electric field gradients and quadrupole couplings", "method": {"name": "r²SCAN", "program": "dft", "known_error": "These runs use's own PAW data, which differ from the ground state's."}, "notes": ["The gradients are for atoms at rest. Vzz is the tensor's principal value of largest size. A coupling is the size of eQVzz/h, for the isotope's tabulated quadrupole moment Q (Stone, IAEA, INDC(NDS)-0833, 2021). A site's number counts its element's sites in the structure's order.", "Spin–orbit coupling is left out, which can move the gradients at and beside Pt. In our tests it moved some heavy elements' by next to nothing, and Bi's in Bi₂Se₃ by over half."], "caution": "Some of these results are doubtful; see the notes after them.", "values": {"sites": {"Zr": {"Vzz_1e21_V_per_m2": 0.12, "asymmetry": 0.0, "isotope": "91Zr", "quadrupole_coupling_size_MHz": 0.513, "highest_NQR_line_MHz": 0.154}, "Pt1": {"Vzz_1e21_V_per_m2": -10.2, "asymmetry": 0.0, "Vzz_axis": "along c"}, "Pt2": {"Vzz_1e21_V_per_m2": -14.5, "asymmetry": 0.01, "Vzz_axis": "at right angles to c"}, "Pt3": {"Vzz_1e21_V_per_m2": -12.1, "asymmetry": 0.0, "Vzz_axis": "along c"}, "Pt4": {"Vzz_1e21_V_per_m2": -10.4, "asymmetry": 0.01, "Vzz_axis": "at right angles to c"}, "Ga": {"Vzz_1e21_V_per_m2": 0.06, "asymmetry": 0.0, "isotope": "69Ga", "quadrupole_coupling_size_MHz": 0.228, "highest_NQR_line_MHz": 0.114}}}, "structure": {"cell": {"a": 3.959, "c": 11.782}, "sites": [["Zr", "1a", 0, 0, 0], ["Pt", "1c", 0.5, 0.5, 0], ["Pt", "2e", 0, 0.5, 0.5], ["Pt", "2h", 0.5, 0.5, 0.3358], ["Pt", "4i", 0, 0.5, 0.171], ["Ga", "2g", 0, 0, 0.3403]], "relaxed_in": "r²SCAN", "starting_structure": "a calculated one from the Alexandria database"}, "ground_state": {"method": "r²SCAN", "program": "dft", "energy_above_hull_meV_per_atom": 4, "magnetic_order": "none"}, "notes_on_the_results": {"notes": ["By Löwdin's projections in the DFT code, Pt2's d orbitals hold 8.97 electrons, and dxy + dx²−y² − (dxz + dyz)/2 − dz² is +0.04, with z along the axis of Vzz; Pt3's d orbitals hold 8.97 electrons, and dxy + dx²−y² − (dxz + dyz)/2 − dz² is +0.05, with z along the axis of Vzz; Pt4's d orbitals hold 8.97 electrons, and dxy + dx²−y² − (dxz + dyz)/2 − dz² is +0.03, with z along the axis of Vzz. These counts move charge from anions to cations, so they compare only between sites with like neighbours, and to about 0.03 electron. A positive imbalance makes Vzz more positive, but uneven p orbitals, which aren't counted, often outweigh it.", "The gradient at Pt1, Pt2, Pt3 and Pt4 is what is left of large parts that cancel.", "At Zr and Ga, a coarser mesh of k-points may change the gradient by up to a quarter, or by 0.04 × 10²¹ V/m² where it is small.", "We haven't compared a gradient at Pt1, Pt2, Pt3 and Pt4 with measurement, so the known error doesn't cover it."]}, "run_times": {"this_property": ["r²SCAN single point with electric field gradients (12 atoms, 1,014 k-points): 2.1 min on 4 vCPUs (Intel Xeon).", "r²SCAN single point with electric field gradients on a coarser k-mesh as a check (12 atoms, 486 k-points): 48 s on 4 vCPUs (Intel Xeon).", "r²SCAN single point (12 atoms, 486 k-points): 26 s on 4 vCPUs (AMD EPYC).", "Together these used 13 vCPU-minutes."]}}